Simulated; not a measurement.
{"material": "PtGa₂ on AlAs(001)", "family": "semiconductors under one contact", "design": {"semiconductor": "AlAs", "face": "(001)", "contact": "PtGa2"}, "name": "PtGa₂ on AlAs(001)", "semiconductor": "AlAs", "semiconductor_face": "(001)", "contact": "PtGa2", "contact_structure": "fluorite type", "contact_space_group": "Fm-3m", "spin": "none, so any magnetic order is left out", "terminating_element": null, "segregated_element": null, "method": "Periodic cells of alternating semiconductor and contact, each with two interfaces and its own orientation of the contact, which takes the strain. The learned potential PET-MAD chose each cell's endings and arrangement. Our DFT code then relaxed all but the semiconductor's middle in r²SCAN (PAW, 480 eV). A barrier joins r²SCAN's Fermi level to the bulk's HSE06 band edges through the electrostatic potential in that middle, with spin–orbit coupling in the valence edge. It and the interface energy are means of the cell's two interfaces. The interface energy is against the bulk semiconductor and the strained contact, whose strain energy is the learned potential's, at the chemical potentials given, which are in the middle of any range that is left free, and against the pure element for any added atoms. That with no reservoir has each cell at the potentials that favour it least, of those that the two crystals allow. A relaxation has settled once its forces are under 0.12 eV/Å and the next step promises under 0.03 eV, or once they are under 0.35 eV/Å and two steps have gained under 0.03 eV.", "check_against_measurements": {"summary": "The calculated electron barriers were compared with 84 published values, for cleanly laid metals and a few silicides on 16 semiconductors, and their difference between two semiconductors under one contact was 0.42 eV off (root mean square), or 0.38 eV without two partly finished cases. Diamond, SiC, GaN and ZnO were then set aside, as their barriers had been 0.6 to 1.2 eV off in separate checks of changing the contact, and on the other eleven it was 0.30 eV off, against 0.58 eV for predicting none, with barriers that were 0.16 eV too low on average, and nearly 0.4 eV on ZnS, ZnTe and CdTe. The difference between two contacts on one III–V crystal was worse than predicting none, and so was that between two nitrides or other such compounds on Si or Ge. On Ge, counting a later comparison, six of the seven contacts that were calculated under 0.35 eV measure 0.49 to 0.60. The ordered alloys, InAs, GaSb, AlSb, AlP, BP, BAs, BeTe, CdSe, the polar faces of CdS, compound contacts on any of these but Si and Ge, hole barriers, interface energies and the effect of changing the face are unchecked.", "properties": {"electron barrier": {"bar": "missed, with an error in a change of 0.42 eV, against a bar of 0.40 and 1.50 for predicting no change, once two partly finished cases are counted", "least_change_taken_as_resolved": "0.45 eV"}}, "failed": {"a barrier's change between two contacts on one III–V crystal": "an error in a change of 0.22 eV, against a bar of 0.40 and 0.17 for predicting no change", "a barrier's change between two nitrides or other such compounds on Si or Ge": "an error in a change of 0.36 eV, against a bar of 0.40 and 0.26 for predicting no change"}}, "notes": ["arsenic's chemical potential is against its layers as r²SCAN relaxed them, which lie much further apart than in grey arsenic", "every interface is clean and at 0 K; the search lets the outer 3 to 4 Å of each crystal mix, which for a reactive metal can take up most or all of the contact, as that may be only 11 Å thick", "the search is short and can miss the lowest arrangement, and the barriers have no image lowering or band bending", "the k-mesh is shifted to leave out the zone's centre, so states at a band's very edge aren't sampled; a negative barrier means that the Fermi level lies in the band, and its size is rough", "VASP supplied the band edges' small steps from the k-mesh to the true extrema, and the spin–orbit shift"], "caution": "Some of these results are doubtful; see the notes after them.", "electron_barrier_eV": 0.98, "hole_barrier_eV": 1.02, "hse06_band_gap_eV": 1.99, "interface_energy_J_per_m2": 0.99, "interface_energy_with_no_reservoir_J_per_m2": 1.56, "values_are": "means over the cells", "cells_without_a_result": 0, "barrier_standard_error_eV": 0.07, "barrier_standard_error_is": "from the 0.14 eV by which such a contact's cells usually scatter", "chemical_potentials_against_the_elements_eV": {"Al": -0.63, "As": -0.63, "Pt": -0.95, "Ga": -0.47}, "cells": [{"contact_face": "(100)", "contact_strains_percent": [-4.3, -4.3], "area_angstrom2": 64.4, "formula": "Al29As32Ga32Pt20", "electron_barrier_eV": 1.02, "hole_barrier_eV": 0.97, "interface_energy_J_per_m2": 0.85, "rough_electron_barriers_at_the_semiconductors_upper_and_lower_faces_from_the_field_in_its_middle_eV": [1.27, 0.77], "depth_of_the_deepest_atom_whose_bonding_differs_from_the_bulks_angstrom": 4.2, "k_mesh": [4, 4, 1], "largest_force_eV_per_angstrom": 0.023, "relaxation_settled": true, "thickest_mixed_layer_angstrom": 0.0, "contact_atoms": 52, "contact_atoms_over_3.6_angstrom_from_the_semiconductors": 35, "structure_from_the_learned_potential": {"lattice_angstrom": [[8.028, 0.0, 0.0], [0.0, 8.028, 0.0], [0.02, 4.009, 35.712]], "species": ["Pt", "Pt", "Pt", "Pt", "Ga", "Ga", "Ga", "Ga", "Ga", "Ga", "Ga", "Ga", "Pt", "Pt", "Pt", "Pt", "Al", "As", "As", "As", "As", "Al", "Al", "Al", "Al", "As", "As", "As", "As", "Al", "Al", "Al", "Al", "As", "As", "As", "As", "Al", "Al", "Al", "Al", "As", "As", "As", "As", "Al", "Al", "Al", "Al", "As", "As", "As", "As", "Al", "Al", "Al", "Al", "As", "As", "As", "As", "Al", "Al", "Al", "Al", "As", "As", "As", "As", "Al", "Al", "Al", "Al", "As", "As", "As", "As", "Pt", "Pt", "Pt", "Pt", "Ga", "Ga", "Ga", "Ga", "Ga", "Ga", "Ga", "Ga", "Pt", "Pt", "Pt", "Pt", "Ga", "Ga", "Ga", "Ga", "Ga", "Ga", "Ga", "Ga", "Pt", "Pt", "Pt", "Pt", "Ga", "Ga", "Ga", "Ga", "Ga", "Ga", "Ga", "Ga"], "cartesian_positions_angstrom": [[7.991, 4.106, -13.296], [7.99, 7.934, -13.295], [3.987, 0.025, -13.324], [3.988, 3.991, -13.324], [3.989, 2.008, -11.744], [3.998, 6.023, -11.752], [7.99, 2.008, -11.76], [1.973, 4.016, -11.688], [1.972, -0.001, -11.686], [5.996, 4.014, -11.676], [5.996, 0.006, -11.675], [8.007, 6.023, -11.564], [2.065, 6.02, -10.157], [5.933, 6.023, -10.152], [1.953, 2.008, -10.133], [6.004, 2.011, -10.106], [3.974, 2.014, -8.791], [6.009, 7.964, -8.558], [6.014, 4.085, -8.554], [2.013, 7.969, -8.563], [2.021, 4.077, -8.559], [-0.001, 0.024, -7.13], [8.031, 3.983, -7.128], [4.013, 7.9, -7.089], [4.021, 4.137, -7.08], [4.012, 6.021, -5.602], [4.015, 2.003, -5.749], [8.028, 6.018, -5.71], [8.027, 2.004, -5.684], [6.021, 2.007, -4.257], [6.021, 6.021, -4.257], [2.007, 2.007, -4.257], [2.007, 6.021, -4.257], [6.021, 4.014, -2.838], [6.021, 0.0, -2.838], [2.007, 4.014, -2.838], [2.007, 0.0, -2.838], [0.0, 0.0, -1.419], [0.0, 4.014, -1.419], [4.014, 0.0, -1.419], [4.014, 4.014, -1.419], [0.0, 2.007, 0.0], [0.0, 6.021, 0.0], [4.014, 2.007, 0.0], [4.014, 6.021, 0.0], [2.007, 6.021, 1.419], [2.007, 2.007, 1.419], [6.021, 6.021, 1.419], [6.021, 2.007, 1.419], [2.007, 0.0, 2.838], [2.007, 4.014, 2.838], [6.021, 0.0, 2.838], [6.021, 4.014, 2.838], [4.014, 4.014, 4.257], [4.014, 0.0, 4.257], [8.028, 4.014, 4.257], [8.028, 0.0, 4.257], [4.015, 6.02, 5.678], [4.015, 2.006, 5.674], [8.028, 6.02, 5.674], [8.028, 2.006, 5.672], [2.007, 2.007, 7.106], [2.005, 6.02, 7.111], [6.023, 6.021, 7.111], [6.022, 2.007, 7.106], [6.021, 4.01, 8.521], [2.009, 4.01, 8.521], [2.009, 8.03, 8.521], [6.021, 8.03, 8.52], [4.015, 4.011, 9.956], [0.001, 4.009, 9.957], [4.015, 0.012, 9.957], [0.001, 0.013, 9.956], [8.024, 2.009, 11.372], [4.012, 2.01, 11.359], [8.024, 6.024, 11.334], [4.013, 6.024, 11.344], [2.014, 1.997, 12.871], [6.004, 1.997, 12.875], [1.993, 6.011, 12.836], [6.024, 6.011, 12.84], [2.006, 8.01, 14.351], [6.014, 8.009, 14.356], [6.013, 4.015, 14.355], [2.006, 4.014, 14.35], [8.024, 1.994, 14.379], [4.01, 1.996, 14.439], [8.025, 6.009, 14.377], [4.009, 6.009, 14.333], [8.025, 3.997, 15.987], [8.025, 8.018, 15.988], [4.005, 7.95, 16.002], [4.005, 4.067, 16.002], [4.005, 6.011, 17.699], [4.007, 1.996, 17.514], [8.025, 6.009, 17.565], [8.025, 1.996, 17.599], [6.02, 4.027, 17.588], [6.019, 7.999, 17.588], [1.998, 4.026, 17.597], [1.999, 8.0, 17.597], [2.039, 1.998, 19.164], [1.931, 6.012, 19.242], [5.973, 1.998, 19.155], [6.08, 6.012, 19.233], [1.991, 3.984, 20.809], [1.991, 8.042, 20.808], [6.02, 3.984, 20.797], [6.021, 8.043, 20.797], [4.01, 2.003, 20.814], [4.009, 6.017, 20.752], [8.019, 2.002, 20.707], [8.019, 6.015, 20.929]]}, "structure_relaxed_in_r2scan": {"lattice_angstrom": [[8.028, 0.0, 0.0], [0.0, 8.028, 0.0], [0.006, 4.006, 35.605]], "species": ["Pt", "Pt", "Pt", "Pt", "Ga", "Ga", "Ga", "Ga", "Ga", "Ga", "Ga", "Ga", "Pt", "Pt", "Pt", "Pt", "Al", "As", "As", "As", "As", "Al", "Al", "Al", "Al", "As", "As", "As", "As", "Al", "Al", "Al", "Al", "As", "As", "As", "As", "Al", "Al", "Al", "Al", "As", "As", "As", "As", "Al", "Al", "Al", "Al", "As", "As", "As", "As", "Al", "Al", "Al", "Al", "As", "As", "As", "As", "Al", "Al", "Al", "Al", "As", "As", "As", "As", "Al", "Al", "Al", "Al", "As", "As", "As", "As", "Pt", "Pt", "Pt", "Pt", "Ga", "Ga", "Ga", "Ga", "Ga", "Ga", "Ga", "Ga", "Pt", "Pt", "Pt", "Pt", "Ga", "Ga", "Ga", "Ga", "Ga", "Ga", "Ga", "Ga", "Pt", "Pt", "Pt", "Pt", "Ga", "Ga", "Ga", "Ga", "Ga", "Ga", "Ga", "Ga"], "cartesian_positions_angstrom": [[8.012, 4.069, -13.268], [8.012, 7.973, -13.269], [4.002, 0.002, -13.257], [4.002, 4.013, -13.256], [4.002, 2.007, -11.689], [4.006, 6.021, -11.656], [8.012, 2.007, -11.723], [1.982, 4.014, -11.629], [1.982, 0.0, -11.63], [6.018, 4.014, -11.625], [6.018, 0.001, -11.625], [8.017, 6.021, -11.583], [2.037, 6.021, -10.128], [5.976, 6.022, -10.124], [1.924, 2.007, -10.115], [6.077, 2.007, -10.106], [3.998, 2.007, -8.888], [6.028, 7.982, -8.568], [6.028, 4.061, -8.569], [2.001, 7.982, -8.57], [2.001, 4.06, -8.57], [0.001, 0.019, -7.124], [8.028, 3.996, -7.124], [4.016, 7.919, -7.106], [4.016, 4.123, -7.106], [4.013, 6.021, -5.624], [4.013, 2.007, -5.738], [8.027, 6.021, -5.697], [8.027, 2.007, -5.683], [6.021, 2.007, -4.257], [6.021, 6.021, -4.257], [2.007, 2.007, -4.257], [2.007, 6.021, -4.257], [6.021, 4.014, -2.838], [6.021, 0.0, -2.838], [2.007, 4.014, -2.838], [2.007, 0.0, -2.838], [0.0, 0.0, -1.419], [0.0, 4.014, -1.419], [4.014, 0.0, -1.419], [4.014, 4.014, -1.419], [0.0, 2.007, 0.0], [0.0, 6.021, 0.0], [4.014, 2.007, 0.0], [4.014, 6.021, 0.0], [2.007, 6.021, 1.419], [2.007, 2.007, 1.419], [6.021, 6.021, 1.419], [6.021, 2.007, 1.419], [2.007, 0.0, 2.838], [2.007, 4.014, 2.838], [6.021, 0.0, 2.838], [6.021, 4.014, 2.838], [4.014, 4.014, 4.257], [4.014, 0.0, 4.257], [8.028, 4.014, 4.257], [8.028, 0.0, 4.257], [4.013, 6.021, 5.682], [4.013, 2.007, 5.679], [8.027, 6.021, 5.68], [8.027, 2.007, 5.678], [2.006, 2.006, 7.108], [2.005, 6.02, 7.112], [6.021, 6.02, 7.112], [6.02, 2.006, 7.108], [6.019, 4.011, 8.532], [2.007, 4.011, 8.532], [2.007, 8.03, 8.532], [6.019, 8.03, 8.532], [4.013, 4.009, 9.963], [-0.001, 4.008, 9.96], [4.013, 0.006, 9.962], [-0.001, 0.006, 9.96], [8.025, 2.007, 11.366], [4.012, 2.007, 11.368], [8.025, 6.021, 11.347], [4.012, 6.021, 11.346], [2.004, 2.001, 12.845], [6.02, 2.001, 12.846], [2.003, 6.014, 12.821], [6.02, 6.014, 12.821], [2.002, 8.015, 14.368], [6.02, 8.015, 14.37], [6.02, 4.014, 14.37], [2.002, 4.013, 14.37], [8.025, 1.998, 14.333], [4.012, 1.998, 14.33], [8.025, 6.011, 14.3], [4.012, 6.011, 14.294], [8.024, 4.021, 15.945], [8.025, 8.001, 15.944], [4.01, 7.996, 15.938], [4.01, 4.026, 15.939], [4.008, 6.012, 17.577], [4.008, 1.998, 17.517], [8.022, 6.012, 17.57], [8.022, 1.997, 17.532], [6.015, 4.021, 17.531], [6.015, 8.003, 17.53], [2.005, 4.021, 17.532], [2.005, 8.003, 17.532], [2.011, 1.998, 19.105], [1.995, 6.012, 19.176], [6.005, 1.998, 19.104], [6.021, 6.013, 19.174], [2.001, 3.981, 20.72], [2.001, 8.044, 20.72], [6.012, 3.981, 20.717], [6.012, 8.044, 20.718], [4.008, 1.999, 20.787], [4.008, 6.013, 20.795], [8.022, 1.999, 20.741], [8.021, 6.013, 20.849]]}}, {"contact_face": "(110)", "contact_strains_percent": [1.5, -4.3], "area_angstrom2": 96.7, "formula": "Al48As42Ga56Pt32", "electron_barrier_eV": 0.84, "hole_barrier_eV": 1.16, "interface_energy_J_per_m2": 0.95, "rough_electron_barriers_at_the_semiconductors_upper_and_lower_faces_from_the_field_in_its_middle_eV": [0.89, 0.78], "k_mesh": [4, 2, 1], "largest_force_eV_per_angstrom": 0.078, "relaxation_settled": true, "thickest_mixed_layer_angstrom": 0.0, "contact_atoms": 88, "contact_atoms_over_3.6_angstrom_from_the_semiconductors": 62, "structure_from_the_learned_potential": {"lattice_angstrom": [[8.028, 0.0, 0.0], [0.0, 12.041, 0.0], [-1.836, -0.564, 37.274]], "species": ["Ga", "Ga", "Ga", "Ga", "Pt", "Pt", "Pt", "Ga", "Ga", "Ga", "Pt", "Ga", "Pt", "Pt", "Ga", "Ga", "Ga", "Ga", "Ga", "Pt", "Pt", "Ga", "Ga", "Ga", "Al", "Al", "Pt", "Al", "Al", "Pt", "Al", "Al", "As", "As", "As", "As", "As", "As", "Al", "Al", "Al", "Al", "Al", "Al", "As", "As", "As", "As", "As", "As", "Al", "Al", "Al", "Al", "Al", "Al", "As", "As", "As", "As", "As", "As", "Al", "Al", "Al", "Al", "Al", "Al", "As", "As", "As", "As", "As", "As", "Al", "Al", "Al", "Al", "Al", "Al", "As", "As", "As", "As", "As", "As", "Al", "Al", "Al", "Al", "Al", "Al", "As", "As", "As", "As", "As", "As", "Al", "Al", "Al", "Al", "Al", "Al", "As", "As", "As", "As", "As", "As", "Al", "Al", "Al", "Al", "Al", "Al", "Pt", "Pt", "Pt", "Pt", "Ga", "Ga", "Ga", "Ga", "Ga", "Pt", "Ga", "Pt", "Ga", "Ga", "Pt", "Ga", "Ga", "Ga", "Ga", "Pt", "Ga", "Pt", "Pt", "Ga", "Ga", "Ga", "Ga", "Ga", "Ga", "Ga", "Ga", "Ga", "Ga", "Ga", "Pt", "Pt", "Pt", "Pt", "Ga", "Ga", "Ga", "Ga", "Ga", "Ga", "Ga", "Ga", "Pt", "Pt", "Pt", "Pt", "Ga", "Ga", "Ga", "Ga", "Ga", "Ga", "Ga", "Ga", "Pt", "Pt", "Pt", "Pt"], "cartesian_positions_angstrom": [[6.023, 8.654, -14.443], [2.01, 8.654, -14.447], [2.009, 11.519, -14.441], [6.026, 11.529, -14.435], [8.033, 1.085, -14.328], [4.01, 1.087, -14.292], [8.029, 7.057, -14.327], [6.016, 2.636, -14.237], [2.021, 5.502, -14.24], [2.016, 2.647, -14.246], [4.014, 7.054, -14.299], [6.013, 5.503, -14.234], [5.947, 10.087, -12.316], [2.074, 10.083, -12.317], [8.028, 11.596, -12.267], [8.023, 8.582, -12.258], [8.028, 5.628, -12.152], [8.027, 2.514, -12.148], [4.01, 11.716, -12.162], [2.051, 4.071, -12.074], [5.971, 4.072, -12.071], [4.013, 8.457, -12.159], [4.013, 2.39, -12.033], [4.012, 5.758, -12.019], [2.066, 2.228, -10.176], [5.958, 2.232, -10.175], [8.023, 0.904, -10.173], [2.034, 5.837, -10.148], [5.994, 5.845, -10.149], [8.03, 7.235, -10.165], [5.976, 10.014, -9.943], [2.028, 10.007, -9.943], [5.988, 0.036, -8.609], [2.036, 0.031, -8.611], [2.07, 7.975, -8.578], [5.957, 7.98, -8.581], [2.031, 4.015, -8.466], [5.997, 4.021, -8.468], [-0.001, 7.996, -7.149], [8.028, 0.016, -7.144], [8.027, 4.007, -7.087], [4.011, 0.052, -7.106], [4.014, 4.019, -7.074], [4.014, 7.996, -7.053], [4.014, 2.017, -5.668], [4.014, 6.01, -5.655], [4.014, 10.054, -5.717], [8.028, 1.992, -5.686], [8.027, 6.023, -5.687], [8.027, 10.026, -5.729], [6.021, 10.034, -4.257], [6.021, 2.007, -4.257], [6.021, 6.021, -4.257], [2.007, 10.034, -4.257], [2.007, 2.007, -4.257], [2.007, 6.021, -4.257], [6.021, 0.0, -2.838], [6.021, 4.014, -2.838], [6.021, 8.028, -2.838], [2.007, 12.041, -2.838], [2.007, 4.014, -2.838], [2.007, 8.028, -2.838], [0.0, 8.028, -1.419], [0.0, 0.0, -1.419], [0.0, 4.014, -1.419], [4.014, 8.028, -1.419], [4.014, 0.0, -1.419], [4.014, 4.014, -1.419], [0.0, 10.034, 0.0], [0.0, 2.007, 0.0], [0.0, 6.021, 0.0], [4.014, 10.034, 0.0], [4.014, 2.007, 0.0], [4.014, 6.021, 0.0], [2.007, 6.021, 1.419], [2.007, 10.034, 1.419], [2.007, 2.007, 1.419], [6.021, 6.021, 1.419], [6.021, 10.034, 1.419], [6.021, 2.007, 1.419], [2.007, 8.028, 2.838], [2.007, 0.0, 2.838], [2.007, 4.014, 2.838], [6.021, 8.028, 2.838], [6.021, 0.0, 2.838], [6.021, 4.014, 2.838], [4.014, 4.014, 4.257], [4.014, 8.028, 4.257], [4.014, 0.0, 4.257], [8.028, 4.014, 4.257], [8.028, 8.028, 4.257], [8.028, 0.0, 4.257], [4.01, 6.015, 5.649], [4.004, 10.047, 5.667], [3.997, 1.994, 5.75], [8.035, 6.016, 5.657], [8.046, 10.051, 5.66], [8.041, 1.994, 5.756], [6.031, 10.154, 7.023], [2.013, 5.998, 7.056], [6.021, 6.008, 7.042], [2.008, 10.044, 7.088], [6.015, 1.972, 7.168], [2.009, 2.02, 7.235], [6.004, 8.103, 8.333], [2.013, 8.01, 8.444], [5.985, 4.035, 8.531], [2.0, 4.093, 8.602], [2.037, 11.974, 8.655], [6.036, 12.002, 8.669], [4.039, 8.08, 9.858], [0.015, 8.079, 9.881], [4.027, 4.422, 10.03], [7.988, 4.397, 10.013], [0.037, 11.338, 10.002], [4.045, 11.316, 10.036], [6.364, 6.317, 10.285], [3.897, 6.381, 11.636], [0.149, 9.67, 11.808], [4.188, 9.656, 11.866], [2.222, 1.801, 12.099], [6.169, 1.808, 12.118], [2.164, 11.197, 12.21], [6.232, 8.027, 12.176], [6.18, 11.194, 12.219], [0.168, 3.285, 12.222], [2.116, 8.145, 12.19], [4.195, 3.366, 12.311], [2.078, 4.814, 12.332], [6.263, 4.909, 12.323], [2.247, 6.537, 14.217], [0.165, 10.895, 14.216], [4.217, 8.187, 14.225], [4.172, 10.912, 14.236], [0.178, 8.089, 14.211], [6.165, 6.537, 14.299], [0.177, 4.945, 14.381], [6.18, 0.439, 14.426], [2.171, 0.448, 14.419], [4.216, 4.875, 14.434], [0.164, 2.023, 14.453], [4.182, 2.014, 14.477], [2.17, 1.934, 16.53], [2.199, 7.921, 16.406], [6.212, 1.944, 16.528], [6.19, 7.944, 16.462], [6.215, 11.086, 16.535], [6.189, 5.106, 16.48], [2.172, 11.095, 16.531], [2.198, 5.119, 16.431], [0.185, 9.498, 16.367], [0.183, 3.555, 16.549], [4.186, 9.546, 16.415], [4.183, 3.505, 16.612], [0.176, 10.939, 18.55], [0.179, 4.941, 18.707], [4.193, 10.983, 18.58], [4.193, 4.93, 18.728], [4.19, 8.108, 18.554], [4.188, 2.072, 18.735], [0.182, 8.096, 18.538], [0.179, 2.12, 18.693], [6.193, 6.518, 18.627], [6.216, 0.509, 18.667], [2.188, 6.517, 18.593], [2.16, 0.501, 18.672], [6.194, 7.942, 20.775], [6.205, 1.95, 20.803], [2.184, 7.922, 20.772], [2.179, 1.919, 20.819], [2.187, 5.122, 20.786], [2.178, 11.117, 20.812], [6.196, 5.088, 20.788], [6.199, 11.101, 20.791], [4.173, 3.512, 20.908], [4.178, 9.524, 20.684], [0.192, 3.524, 20.892], [0.181, 9.515, 20.672]]}, "structure_relaxed_in_r2scan": {"lattice_angstrom": [[8.028, 0.0, 0.0], [0.0, 12.041, 0.0], [-1.829, -0.558, 37.29]], "species": ["Ga", "Ga", "Ga", "Ga", "Pt", "Pt", "Pt", "Ga", "Ga", "Ga", "Pt", "Ga", "Pt", "Pt", "Ga", "Ga", "Ga", "Ga", "Ga", "Pt", "Pt", "Ga", "Ga", "Ga", "Al", "Al", "Pt", "Al", "Al", "Pt", "Al", "Al", "As", "As", "As", "As", "As", "As", "Al", "Al", "Al", "Al", "Al", "Al", "As", "As", "As", "As", "As", "As", "Al", "Al", "Al", "Al", "Al", "Al", "As", "As", "As", "As", "As", "As", "Al", "Al", "Al", "Al", "Al", "Al", "As", "As", "As", "As", "As", "As", "Al", "Al", "Al", "Al", "Al", "Al", "As", "As", "As", "As", "As", "As", "Al", "Al", "Al", "Al", "Al", "Al", "As", "As", "As", "As", "As", "As", "Al", "Al", "Al", "Al", "Al", "Al", "As", "As", "As", "As", "As", "As", "Al", "Al", "Al", "Al", "Al", "Al", "Pt", "Pt", "Pt", "Pt", "Ga", "Ga", "Ga", "Ga", "Ga", "Pt", "Ga", "Pt", "Ga", "Ga", "Pt", "Ga", "Ga", "Ga", "Ga", "Pt", "Ga", "Pt", "Pt", "Ga", "Ga", "Ga", "Ga", "Ga", "Ga", "Ga", "Ga", "Ga", "Ga", "Ga", "Pt", "Pt", "Pt", "Pt", "Ga", "Ga", "Ga", "Ga", "Ga", "Ga", "Ga", "Ga", "Pt", "Pt", "Pt", "Pt", "Ga", "Ga", "Ga", "Ga", "Ga", "Ga", "Ga", "Ga", "Pt", "Pt", "Pt", "Pt"], "cartesian_positions_angstrom": [[6.019, 8.641, -14.418], [2.003, 8.66, -14.431], [2.01, 11.509, -14.443], [6.03, 11.529, -14.431], [8.05, 1.079, -14.361], [4.01, 1.106, -14.326], [8.034, 7.072, -14.342], [6.034, 2.65, -14.239], [1.997, 5.484, -14.252], [2.008, 2.666, -14.242], [4.001, 7.041, -14.298], [6.025, 5.499, -14.236], [5.955, 10.098, -12.312], [2.053, 10.096, -12.313], [8.012, 11.631, -12.274], [8.022, 8.555, -12.255], [8.028, 5.596, -12.184], [8.03, 2.553, -12.192], [4.003, 11.727, -12.185], [2.079, 4.078, -12.1], [5.945, 4.074, -12.103], [4.013, 8.465, -12.151], [4.012, 2.352, -11.981], [4.01, 5.796, -11.958], [2.082, 2.272, -10.17], [5.954, 2.283, -10.171], [8.029, 1.02, -10.214], [2.047, 5.805, -10.139], [5.976, 5.801, -10.14], [8.023, 7.127, -10.203], [5.958, 10.0, -9.928], [2.059, 10.006, -9.927], [6.018, 0.036, -8.616], [2.014, 0.038, -8.608], [2.042, 7.968, -8.577], [5.985, 7.966, -8.576], [2.031, 4.019, -8.442], [5.998, 4.021, -8.438], [0.0, 8.014, -7.128], [8.028, -0.006, -7.13], [8.029, 4.005, -7.079], [4.017, 0.045, -7.128], [4.013, 4.016, -7.049], [4.013, 7.994, -7.075], [4.014, 2.003, -5.662], [4.013, 6.019, -5.648], [4.014, 10.049, -5.715], [8.028, 1.988, -5.682], [8.028, 6.024, -5.68], [8.027, 10.026, -5.696], [6.021, 10.034, -4.257], [6.021, 2.007, -4.257], [6.021, 6.021, -4.257], [2.007, 10.034, -4.257], [2.007, 2.007, -4.257], [2.007, 6.021, -4.257], [6.021, 0.0, -2.838], [6.021, 4.014, -2.838], [6.021, 8.028, -2.838], [2.007, 12.041, -2.838], [2.007, 4.014, -2.838], [2.007, 8.028, -2.838], [0.0, 8.028, -1.419], [0.0, 0.0, -1.419], [0.0, 4.014, -1.419], [4.014, 8.028, -1.419], [4.014, 0.0, -1.419], [4.014, 4.014, -1.419], [0.0, 10.034, 0.0], [0.0, 2.007, 0.0], [0.0, 6.021, 0.0], [4.014, 10.034, 0.0], [4.014, 2.007, 0.0], [4.014, 6.021, 0.0], [2.007, 6.021, 1.419], [2.007, 10.034, 1.419], [2.007, 2.007, 1.419], [6.021, 6.021, 1.419], [6.021, 10.034, 1.419], [6.021, 2.007, 1.419], [2.007, 8.028, 2.838], [2.007, 0.0, 2.838], [2.007, 4.014, 2.838], [6.021, 8.028, 2.838], [6.021, 0.0, 2.838], [6.021, 4.014, 2.838], [4.014, 4.014, 4.257], [4.014, 8.028, 4.257], [4.014, 0.0, 4.257], [8.028, 4.014, 4.257], [8.028, 8.028, 4.257], [8.028, 0.0, 4.257], [4.004, 6.015, 5.641], [4.006, 10.045, 5.658], [4.001, 1.997, 5.734], [8.038, 6.015, 5.654], [8.047, 10.049, 5.65], [8.043, 1.997, 5.739], [6.034, 10.136, 7.025], [2.014, 6.0, 7.073], [6.016, 6.003, 7.033], [2.008, 10.04, 7.089], [6.02, 1.969, 7.159], [2.011, 2.016, 7.224], [6.008, 8.085, 8.339], [2.019, 8.01, 8.455], [5.992, 4.039, 8.53], [2.009, 4.086, 8.602], [2.032, 11.975, 8.641], [6.033, 11.997, 8.642], [4.058, 8.089, 9.862], [0.025, 8.074, 9.904], [4.042, 4.423, 10.025], [8.003, 4.405, 10.026], [0.024, 11.333, 9.983], [4.045, 11.322, 10.02], [6.384, 6.307, 10.334], [3.863, 6.376, 11.626], [0.16, 9.707, 11.812], [4.2, 9.684, 11.856], [2.255, 1.79, 12.016], [6.179, 1.779, 12.01], [2.18, 11.226, 12.225], [6.228, 8.032, 12.185], [6.192, 11.242, 12.217], [0.178, 3.24, 12.212], [2.11, 8.159, 12.175], [4.224, 3.356, 12.29], [2.059, 4.809, 12.327], [6.289, 4.915, 12.357], [2.257, 6.561, 14.192], [0.155, 10.888, 14.228], [4.226, 8.201, 14.252], [4.169, 10.882, 14.253], [0.19, 8.149, 14.196], [6.203, 6.565, 14.319], [0.189, 4.924, 14.339], [6.161, 0.424, 14.489], [2.176, 0.444, 14.464], [4.226, 4.893, 14.398], [0.144, 1.998, 14.431], [4.184, 2.016, 14.457], [2.162, 1.938, 16.542], [2.176, 7.904, 16.388], [6.197, 1.944, 16.555], [6.169, 7.931, 16.476], [6.201, 11.085, 16.569], [6.183, 5.117, 16.474], [2.149, 11.102, 16.548], [2.171, 5.138, 16.396], [0.165, 9.494, 16.419], [0.168, 3.554, 16.501], [4.164, 9.546, 16.484], [4.168, 3.531, 16.576], [0.157, 10.929, 18.597], [0.168, 4.914, 18.674], [4.181, 10.954, 18.65], [4.178, 4.923, 18.712], [4.181, 8.099, 18.616], [4.183, 2.108, 18.7], [0.171, 8.103, 18.584], [0.168, 2.127, 18.652], [6.189, 6.51, 18.627], [6.193, 0.504, 18.675], [2.17, 6.516, 18.574], [2.161, 0.5, 18.663], [6.199, 7.933, 20.792], [6.194, 1.934, 20.794], [2.19, 7.888, 20.799], [2.188, 1.913, 20.796], [2.183, 5.144, 20.784], [2.189, 11.136, 20.823], [6.198, 5.113, 20.798], [6.198, 11.095, 20.812], [4.174, 3.523, 20.901], [4.171, 9.507, 20.734], [0.197, 3.516, 20.866], [0.21, 9.505, 20.699]]}}, {"contact_face": "(110)", "contact_strains_percent": [1.5, -4.3], "area_angstrom2": 96.7, "formula": "Al47As42Ga56Pt29", "electron_barrier_eV": 1.04, "hole_barrier_eV": 0.96, "interface_energy_J_per_m2": 1.09, "k_mesh": [6, 2, 1], "largest_force_eV_per_angstrom": 0.104, "relaxation_settled": true, "thickest_mixed_layer_angstrom": 0.0, "contact_atoms": 85, "contact_atoms_over_3.6_angstrom_from_the_semiconductors": 61, "structure_from_the_learned_potential": {"lattice_angstrom": [[4.014, 4.014, 0.0], [-12.041, 12.041, 0.0], [-0.193, -0.378, 36.863]], "species": ["Ga", "Ga", "Pt", "Pt", "Pt", "Ga", "Ga", "Ga", "Pt", "Ga", "Ga", "Ga", "Ga", "Ga", "Ga", "Ga", "Pt", "Pt", "Ga", "Ga", "Pt", "Ga", "Pt", "Ga", "Pt", "Al", "Al", "Al", "Al", "Al", "As", "As", "As", "As", "As", "As", "Al", "Al", "Al", "Al", "Al", "Al", "As", "As", "As", "As", "As", "As", "Al", "Al", "Al", "Al", "Al", "Al", "As", "As", "As", "As", "As", "As", "Al", "Al", "Al", "Al", "Al", "Al", "As", "As", "As", "As", "As", "As", "Al", "Al", "Al", "Al", "Al", "Al", "As", "As", "As", "As", "As", "As", "Al", "Al", "Al", "Al", "Al", "Al", "As", "As", "As", "As", "As", "As", "Al", "Al", "Al", "Al", "Al", "Al", "As", "As", "As", "As", "As", "As", "Al", "Al", "Al", "Al", "Al", "Al", "Pt", "Pt", "Ga", "Ga", "Ga", "Ga", "Pt", "Pt", "Ga", "Ga", "Ga", "Ga", "Ga", "Ga", "Ga", "Ga", "Ga", "Ga", "Pt", "Pt", "Pt", "Pt", "Ga", "Ga", "Pt", "Pt", "Pt", "Pt", "Ga", "Ga", "Ga", "Ga", "Ga", "Ga", "Ga", "Ga", "Pt", "Pt", "Pt", "Pt", "Ga", "Ga", "Ga", "Ga", "Ga", "Ga", "Ga", "Ga", "Pt", "Pt", "Pt", "Pt", "Ga", "Ga", "Ga", "Ga", "Ga", "Ga", "Ga", "Ga"], "cartesian_positions_angstrom": [[-1.788, 6.318, -14.307], [-10.07, 10.134, -14.262], [-8.533, 14.715, -14.156], [0.636, 5.748, -14.146], [-5.492, 11.656, -14.109], [-8.047, 12.149, -14.097], [-6.963, 7.237, -14.018], [-3.842, 4.327, -14.128], [-2.398, 8.738, -14.017], [-0.86, 1.199, -14.027], [-4.941, 9.129, -13.861], [1.004, 3.219, -13.932], [-2.363, 3.014, -12.212], [-5.167, 5.844, -12.088], [-6.637, 10.666, -12.067], [-9.373, 13.534, -12.083], [-2.694, 5.563, -12.111], [-9.131, 10.951, -12.05], [-4.5, 12.495, -11.922], [-7.633, 15.656, -11.902], [-6.013, 8.213, -11.618], [-0.1, 4.852, -11.769], [0.055, 2.162, -11.719], [-3.327, 8.075, -11.66], [-2.573, 9.924, -10.039], [-5.056, 9.958, -9.953], [-1.713, 1.93, -9.945], [-10.083, 10.163, -9.955], [1.606, 2.082, -9.817], [-1.942, 5.923, -9.858], [-6.01, 12.026, -8.689], [-6.016, 7.957, -8.658], [-2.013, 8.022, -8.581], [-1.984, 3.929, -8.461], [2.023, 4.035, -8.431], [-10.067, 12.089, -8.445], [-8.023, 8.069, -7.191], [-4.023, 7.986, -7.147], [-7.981, 12.021, -7.143], [-0.012, 8.053, -7.106], [-0.002, 4.042, -7.039], [-8.024, 16.032, -7.009], [-8.022, 10.031, -5.705], [-8.017, 14.0, -5.672], [-4.018, 6.024, -5.678], [-4.022, 10.046, -5.747], [0.003, 2.015, -5.653], [-0.011, 6.054, -5.669], [-6.021, 6.021, -4.257], [-6.021, 10.034, -4.257], [-2.007, 2.007, -4.257], [-2.007, 6.021, -4.257], [-10.034, 10.034, -4.257], [2.007, 2.007, -4.257], [-6.021, 8.028, -2.838], [-6.021, 12.041, -2.838], [-2.007, 4.014, -2.838], [-2.007, 8.028, -2.838], [-10.034, 12.041, -2.838], [2.007, 4.014, -2.838], [-4.014, 4.014, -1.419], [-4.014, 8.028, -1.419], [0.0, 0.0, -1.419], [0.0, 4.014, -1.419], [-8.028, 8.028, -1.419], [-8.028, 12.041, -1.419], [-4.014, 6.021, 0.0], [-4.014, 10.034, 0.0], [0.0, 2.007, 0.0], [0.0, 6.021, 0.0], [-8.028, 10.034, 0.0], [-8.028, 14.048, 0.0], [-2.007, 2.007, 1.419], [-2.007, 6.021, 1.419], [-10.034, 10.034, 1.419], [2.007, 2.007, 1.419], [-6.021, 6.021, 1.419], [-6.021, 10.034, 1.419], [-2.007, 4.014, 2.838], [-2.007, 8.028, 2.838], [-10.034, 12.041, 2.838], [2.007, 4.014, 2.838], [-6.021, 8.028, 2.838], [-6.021, 12.041, 2.838], [0.0, 0.0, 4.257], [0.0, 4.014, 4.257], [-8.028, 8.028, 4.257], [-8.028, 12.041, 4.257], [-4.014, 4.014, 4.257], [-4.014, 8.028, 4.257], [0.002, 2.007, 5.658], [-0.031, 6.024, 5.662], [-8.031, 10.036, 5.697], [-7.994, 14.044, 5.663], [-4.011, 6.018, 5.695], [-4.014, 10.034, 5.744], [1.982, 6.022, 7.029], [-10.006, 14.054, 7.029], [-2.01, 6.023, 7.119], [-6.017, 14.048, 7.121], [-6.06, 10.076, 7.167], [-1.968, 9.992, 7.168], [2.008, 4.017, 8.442], [-1.956, 3.973, 8.469], [-10.084, 12.087, 8.469], [-6.022, 8.027, 8.577], [-2.009, 7.969, 8.642], [-6.023, 12.099, 8.646], [0.069, 3.651, 9.882], [-0.066, 0.396, 9.876], [-8.129, 12.11, 9.95], [-3.919, 3.954, 9.945], [-4.064, 8.733, 9.98], [-3.966, 11.333, 9.978], [-0.011, 2.019, 11.745], [-6.032, 8.031, 11.732], [-9.467, 13.755, 11.892], [1.402, 6.317, 11.877], [-6.312, 10.572, 11.971], [-1.737, 9.503, 11.982], [-3.267, 4.856, 12.101], [-8.797, 11.214, 12.1], [-0.709, 4.575, 12.151], [-8.497, 8.717, 12.157], [-3.568, 7.355, 12.17], [-11.366, 11.488, 12.148], [0.96, 2.947, 14.032], [-1.017, 1.06, 13.993], [-6.997, 7.033, 14.09], [-5.086, 9.028, 14.102], [-9.988, 10.112, 14.146], [-2.098, 5.95, 14.162], [-5.494, 11.577, 14.181], [-2.574, 8.508, 14.202], [0.477, 5.476, 14.191], [-8.545, 14.603, 14.191], [-0.097, 7.936, 14.293], [-7.975, 12.136, 14.309], [-0.052, 1.954, 16.248], [-3.041, 4.992, 16.345], [-6.041, 8.003, 16.284], [-9.05, 11.02, 16.347], [-7.556, 15.515, 16.357], [1.464, 6.467, 16.327], [-1.564, 9.496, 16.353], [-4.534, 12.514, 16.368], [-6.526, 10.517, 16.283], [-9.587, 13.539, 16.266], [-0.536, 4.457, 16.299], [-3.537, 7.502, 16.356], [0.461, 5.416, 18.453], [-2.569, 8.495, 18.519], [-5.554, 11.441, 18.472], [-8.617, 14.461, 18.451], [0.911, 2.898, 18.472], [-2.051, 5.972, 18.486], [-5.096, 8.922, 18.53], [-8.078, 11.945, 18.513], [-10.121, 9.93, 18.396], [-1.038, 0.929, 18.433], [-4.081, 3.916, 18.408], [-7.041, 6.997, 18.482], [-3.108, 4.895, 20.538], [-6.092, 7.914, 20.745], [-9.168, 10.85, 20.563], [-0.08, 1.879, 20.659], [1.437, 6.403, 20.605], [-1.597, 9.422, 20.696], [-4.606, 12.353, 20.676], [-7.672, 15.417, 20.639], [-9.637, 13.37, 20.537], [-0.562, 4.381, 20.571], [-3.586, 7.435, 20.638], [-6.64, 10.4, 20.558]]}, "structure_relaxed_in_r2scan": {"lattice_angstrom": [[4.014, 4.014, 0.0], [-12.041, 12.041, 0.0], [-0.238, -0.406, 36.821]], "species": ["Ga", "Ga", "Pt", "Pt", "Pt", "Ga", "Ga", "Ga", "Pt", "Ga", "Ga", "Ga", "Ga", "Ga", "Ga", "Ga", "Pt", "Pt", "Ga", "Ga", "Pt", "Ga", "Pt", "Ga", "Pt", "Al", "Al", "Al", "Al", "Al", "As", "As", "As", "As", "As", "As", "Al", "Al", "Al", "Al", "Al", "Al", "As", "As", "As", "As", "As", "As", "Al", "Al", "Al", "Al", "Al", "Al", "As", "As", "As", "As", "As", "As", "Al", "Al", "Al", "Al", "Al", "Al", "As", "As", "As", "As", "As", "As", "Al", "Al", "Al", "Al", "Al", "Al", "As", "As", "As", "As", "As", "As", "Al", "Al", "Al", "Al", "Al", "Al", "As", "As", "As", "As", "As", "As", "Al", "Al", "Al", "Al", "Al", "Al", "As", "As", "As", "As", "As", "As", "Al", "Al", "Al", "Al", "Al", "Al", "Pt", "Pt", "Ga", "Ga", "Ga", "Ga", "Pt", "Pt", "Ga", "Ga", "Ga", "Ga", "Ga", "Ga", "Ga", "Ga", "Ga", "Ga", "Pt", "Pt", "Pt", "Pt", "Ga", "Ga", "Pt", "Pt", "Pt", "Pt", "Ga", "Ga", "Ga", "Ga", "Ga", "Ga", "Ga", "Ga", "Pt", "Pt", "Pt", "Pt", "Ga", "Ga", "Ga", "Ga", "Ga", "Ga", "Ga", "Ga", "Pt", "Pt", "Pt", "Pt", "Ga", "Ga", "Ga", "Ga", "Ga", "Ga", "Ga", "Ga"], "cartesian_positions_angstrom": [[-1.778, 6.329, -14.276], [-10.063, 10.149, -14.31], [-8.532, 14.706, -14.16], [0.648, 5.734, -14.145], [-5.46, 11.696, -14.094], [-8.007, 12.172, -14.081], [-6.948, 7.286, -13.95], [-3.84, 4.297, -14.144], [-2.398, 8.758, -13.982], [-0.842, 1.189, -14.002], [-4.911, 9.156, -13.814], [1.002, 3.221, -13.886], [-2.366, 2.988, -12.212], [-5.18, 5.875, -12.105], [-6.644, 10.662, -12.108], [-9.399, 13.541, -12.083], [-2.73, 5.551, -12.101], [-9.148, 10.938, -12.081], [-4.547, 12.472, -11.836], [-7.677, 15.636, -11.885], [-6.032, 8.229, -11.523], [-0.106, 4.825, -11.792], [0.054, 2.143, -11.701], [-3.326, 8.056, -11.628], [-2.574, 9.907, -10.016], [-5.052, 10.028, -9.97], [-1.663, 1.928, -9.913], [-10.115, 10.167, -9.976], [1.608, 2.064, -9.797], [-1.886, 5.896, -9.873], [-6.002, 12.051, -8.668], [-6.023, 7.989, -8.673], [-2.015, 7.975, -8.572], [-1.993, 3.92, -8.454], [2.019, 4.028, -8.427], [-10.057, 12.077, -8.436], [-8.019, 8.088, -7.185], [-4.034, 7.995, -7.162], [-7.979, 12.015, -7.128], [-0.015, 8.059, -7.101], [-0.005, 4.041, -7.034], [-8.021, 16.027, -7.009], [-8.019, 10.034, -5.687], [-8.018, 14.0, -5.663], [-4.022, 6.034, -5.676], [-4.017, 10.051, -5.748], [0.003, 2.012, -5.65], [-0.012, 6.057, -5.663], [-6.021, 6.021, -4.257], [-6.021, 10.034, -4.257], [-2.007, 2.007, -4.257], [-2.007, 6.021, -4.257], [-10.034, 10.034, -4.257], [2.007, 2.007, -4.257], [-6.021, 8.028, -2.838], [-6.021, 12.041, -2.838], [-2.007, 4.014, -2.838], [-2.007, 8.028, -2.838], [-10.034, 12.041, -2.838], [2.007, 4.014, -2.838], [-4.014, 4.014, -1.419], [-4.014, 8.028, -1.419], [0.0, 0.0, -1.419], [0.0, 4.014, -1.419], [-8.028, 8.028, -1.419], [-8.028, 12.041, -1.419], [-4.014, 6.021, 0.0], [-4.014, 10.034, 0.0], [0.0, 2.007, 0.0], [0.0, 6.021, 0.0], [-8.028, 10.034, 0.0], [-8.028, 14.048, 0.0], [-2.007, 2.007, 1.419], [-2.007, 6.021, 1.419], [-10.034, 10.034, 1.419], [2.007, 2.007, 1.419], [-6.021, 6.021, 1.419], [-6.021, 10.034, 1.419], [-2.007, 4.014, 2.838], [-2.007, 8.028, 2.838], [-10.034, 12.041, 2.838], [2.007, 4.014, 2.838], [-6.021, 8.028, 2.838], [-6.021, 12.041, 2.838], [0.0, 0.0, 4.257], [0.0, 4.014, 4.257], [-8.028, 8.028, 4.257], [-8.028, 12.041, 4.257], [-4.014, 4.014, 4.257], [-4.014, 8.028, 4.257], [-0.001, 2.008, 5.656], [-0.039, 6.025, 5.656], [-8.032, 10.04, 5.684], [-7.989, 14.045, 5.657], [-4.013, 6.017, 5.681], [-4.015, 10.036, 5.729], [1.973, 6.024, 7.024], [-10.002, 14.056, 7.024], [-2.021, 6.037, 7.116], [-6.011, 14.038, 7.122], [-6.06, 10.078, 7.154], [-1.969, 9.996, 7.153], [2.004, 4.02, 8.439], [-1.978, 3.984, 8.456], [-10.073, 12.085, 8.458], [-6.021, 8.031, 8.526], [-2.023, 7.988, 8.647], [-6.009, 12.084, 8.655], [0.046, 3.618, 9.84], [-0.056, 0.426, 9.843], [-8.12, 12.131, 9.953], [-3.932, 3.936, 9.953], [-4.116, 8.729, 9.983], [-3.904, 11.337, 9.988], [-0.016, 2.026, 11.726], [-6.035, 8.05, 11.846], [-9.473, 13.784, 11.889], [1.402, 6.319, 11.896], [-6.312, 10.587, 11.974], [-1.742, 9.524, 11.98], [-3.28, 4.856, 12.112], [-8.795, 11.241, 12.114], [-0.68, 4.57, 12.143], [-8.495, 8.719, 12.175], [-3.568, 7.379, 12.194], [-11.395, 11.516, 12.143], [0.964, 2.936, 14.002], [-1.027, 1.068, 13.951], [-6.998, 7.027, 14.108], [-5.074, 9.058, 14.119], [-10.014, 10.115, 14.127], [-2.081, 5.959, 14.158], [-5.503, 11.603, 14.192], [-2.546, 8.514, 14.212], [0.477, 5.471, 14.19], [-8.546, 14.606, 14.19], [-0.082, 7.931, 14.321], [-7.982, 12.132, 14.354], [-0.058, 1.951, 16.198], [-3.039, 4.993, 16.344], [-6.02, 8.014, 16.302], [-9.06, 11.008, 16.365], [-7.556, 15.509, 16.351], [1.445, 6.453, 16.318], [-1.568, 9.509, 16.374], [-4.522, 12.514, 16.387], [-6.526, 10.513, 16.281], [-9.595, 13.534, 16.231], [-0.542, 4.455, 16.283], [-3.515, 7.493, 16.355], [0.47, 5.393, 18.436], [-2.536, 8.48, 18.524], [-5.541, 11.426, 18.46], [-8.649, 14.466, 18.421], [0.878, 2.883, 18.463], [-2.043, 5.948, 18.484], [-5.069, 8.915, 18.559], [-8.067, 11.948, 18.497], [-10.15, 9.917, 18.378], [-1.04, 0.931, 18.4], [-4.052, 3.891, 18.386], [-7.035, 6.983, 18.492], [-3.116, 4.898, 20.519], [-6.102, 7.912, 20.765], [-9.178, 10.849, 20.512], [-0.114, 1.842, 20.665], [1.402, 6.405, 20.595], [-1.613, 9.414, 20.714], [-4.605, 12.343, 20.653], [-7.691, 15.383, 20.626], [-9.668, 13.359, 20.487], [-0.572, 4.358, 20.541], [-3.6, 7.431, 20.608], [-6.654, 10.399, 20.533]]}}, {"contact_face": "(100)", "contact_strains_percent": [-4.3, -4.3], "area_angstrom2": 80.6, "formula": "Al37As35Ga40Pt25", "electron_barrier_eV": 1.01, "hole_barrier_eV": 0.98, "interface_energy_J_per_m2": 1.08, "k_mesh": [4, 4, 1], "largest_force_eV_per_angstrom": 0.034, "relaxation_settled": true, "thickest_mixed_layer_angstrom": 0.0, "contact_atoms": 65, "contact_atoms_over_3.6_angstrom_from_the_semiconductors": 38, "structure_from_the_learned_potential": {"lattice_angstrom": [[4.014, 8.028, 0.0], [-8.028, 4.014, 0.0], [-2.876, 2.839, 34.234]], "species": ["Pt", "Pt", "Pt", "Pt", "Pt", "Ga", "Ga", "Ga", "Ga", "Ga", "Ga", "Ga", "Ga", "Ga", "Ga", "Pt", "Pt", "Pt", "Pt", "Pt", "Al", "Al", "Al", "As", "As", "As", "As", "As", "Al", "Al", "Al", "Al", "Al", "As", "As", "As", "As", "As", "Al", "Al", "Al", "Al", "Al", "As", "As", "As", "As", "As", "Al", "Al", "Al", "Al", "Al", "As", "As", "As", "As", "As", "Al", "Al", "Al", "Al", "Al", "As", "As", "As", "As", "As", "Al", "Al", "Al", "Al", "Al", "As", "As", "As", "As", "As", "Al", "Al", "Al", "Al", "Al", "As", "As", "As", "As", "As", "Al", "Al", "Al", "Al", "Pt", "Pt", "Pt", "Pt", "Pt", "Ga", "Ga", "Ga", "Ga", "Ga", "Ga", "Ga", "Ga", "Ga", "Ga", "Pt", "Pt", "Pt", "Pt", "Pt", "Ga", "Ga", "Ga", "Ga", "Ga", "Ga", "Ga", "Ga", "Ga", "Ga", "Pt", "Pt", "Pt", "Pt", "Pt", "Ga", "Ga", "Ga", "Ga", "Ga", "Ga", "Ga", "Ga", "Ga", "Ga"], "cartesian_positions_angstrom": [[-3.873, 5.931, -13.775], [-3.104, 11.545, -13.913], [-0.663, 8.352, -13.844], [1.445, 5.001, -13.741], [-1.146, 2.878, -13.75], [-5.48, 4.683, -12.267], [-2.849, 1.442, -12.496], [-4.771, 10.282, -12.407], [-5.206, 7.469, -12.225], [-1.96, 9.92, -12.362], [-2.29, 7.176, -12.21], [-2.501, 4.444, -12.217], [0.408, 6.742, -12.175], [-0.064, 1.13, -12.147], [0.145, 3.923, -11.732], [-4.14, 2.952, -11.032], [2.242, 7.901, -10.788], [-3.588, 8.792, -10.763], [-6.495, 6.178, -10.456], [-1.139, 5.748, -10.35], [1.233, 5.969, -9.556], [-2.412, 1.984, -9.604], [-1.82, 10.068, -9.544], [-1.988, 7.718, -8.721], [-6.062, 4.292, -8.644], [-6.029, 7.885, -8.621], [-1.889, 4.091, -8.548], [1.989, 7.977, -8.231], [-4.014, 4.14, -7.213], [-3.989, 7.943, -7.204], [0.055, 3.962, -7.073], [-7.906, 4.011, -7.031], [-0.148, 8.056, -7.033], [-0.025, 10.126, -5.729], [-4.013, 6.035, -5.671], [-3.985, 9.967, -5.731], [0.005, 1.993, -5.635], [-0.009, 6.005, -5.676], [2.007, 6.021, -4.257], [-2.007, 2.007, -4.257], [-2.007, 6.021, -4.257], [-2.007, 10.034, -4.257], [-6.021, 6.021, -4.257], [2.007, 8.028, -2.838], [-2.007, 4.014, -2.838], [-2.007, 8.028, -2.838], [-6.021, 4.014, -2.838], [2.007, 4.014, -2.838], [-4.014, 8.028, -1.419], [4.014, 8.028, -1.419], [0.0, 4.014, -1.419], [0.0, 8.028, -1.419], [-4.014, 4.014, -1.419], [-4.014, 10.034, 0.0], [0.0, 2.007, 0.0], [0.0, 6.021, 0.0], [-4.014, 2.007, 0.0], [-4.014, 6.021, 0.0], [-2.007, 6.021, 1.419], [-2.007, 10.034, 1.419], [-6.021, 6.021, 1.419], [2.007, 6.021, 1.419], [-2.007, 2.007, 1.419], [-2.007, 8.028, 2.838], [-6.021, 4.014, 2.838], [2.007, 4.014, 2.838], [2.007, 8.028, 2.838], [-2.007, 4.014, 2.838], [0.0, 4.014, 4.257], [0.0, 8.028, 4.257], [-4.014, 4.014, 4.257], [-4.014, 8.028, 4.257], [0.0, 0.0, 4.257], [0.001, 6.011, 5.679], [-4.046, 2.009, 5.679], [-4.006, 6.016, 5.695], [-4.006, 10.041, 5.665], [0.05, 2.008, 5.727], [2.022, 5.913, 7.06], [-2.017, 2.077, 7.049], [-1.993, 6.054, 7.113], [-2.042, 9.966, 7.122], [-5.958, 6.037, 7.198], [1.845, 8.018, 8.326], [-2.14, 4.042, 8.51], [-2.207, 7.998, 8.62], [-5.879, 8.059, 8.683], [-6.032, 3.89, 8.671], [-0.037, 3.671, 9.718], [-0.175, 0.355, 9.725], [-0.188, 8.74, 9.718], [-4.639, 5.449, 10.356], [-3.972, 7.874, 10.52], [-4.634, 2.948, 10.809], [-1.948, 5.043, 10.866], [1.721, 7.637, 10.896], [0.82, 1.94, 11.262], [-2.372, 9.489, 11.964], [-5.064, 9.792, 12.011], [-0.064, 6.418, 12.23], [0.456, 9.245, 12.441], [-0.451, 3.688, 12.522], [-0.763, 0.541, 12.677], [-2.769, 6.762, 12.505], [-5.449, 7.176, 12.566], [-3.206, 3.904, 12.711], [-5.925, 4.285, 12.689], [1.33, 4.912, 13.855], [-3.485, 10.806, 13.946], [-1.297, 8.181, 13.954], [-1.875, 2.283, 14.091], [-4.306, 5.571, 14.224], [-0.22, 3.552, 15.556], [-2.701, 6.828, 15.68], [2.808, 5.969, 15.65], [0.427, 9.211, 15.623], [-5.964, 4.248, 15.606], [0.038, 6.482, 15.346], [-2.331, 9.555, 15.829], [-0.702, 0.624, 15.653], [-3.044, 3.944, 15.746], [-5.592, 7.238, 15.575], [1.524, 7.535, 17.222], [-4.71, 2.779, 17.314], [0.938, 1.89, 17.202], [-1.305, 5.218, 17.131], [-4.067, 8.381, 17.244], [0.039, 6.372, 18.957], [-2.385, 9.573, 18.807], [-0.754, 0.717, 18.723], [-3.023, 4.027, 18.752], [-5.539, 7.142, 18.901], [0.345, 9.102, 18.913], [-5.835, 4.419, 18.909], [-0.27, 3.532, 18.784], [-2.702, 6.763, 18.592], [2.824, 5.99, 18.829]]}, "structure_relaxed_in_r2scan": {"lattice_angstrom": [[4.014, 8.028, 0.0], [-8.028, 4.014, 0.0], [-2.844, 2.906, 34.214]], "species": ["Pt", "Pt", "Pt", "Pt", "Pt", "Ga", "Ga", "Ga", "Ga", "Ga", "Ga", "Ga", "Ga", "Ga", "Ga", "Pt", "Pt", "Pt", "Pt", "Pt", "Al", "Al", "Al", "As", "As", "As", "As", "As", "Al", "Al", "Al", "Al", "Al", "As", "As", "As", "As", "As", "Al", "Al", "Al", "Al", "Al", "As", "As", "As", "As", "As", "Al", "Al", "Al", "Al", "Al", "As", "As", "As", "As", "As", "Al", "Al", "Al", "Al", "Al", "As", "As", "As", "As", "As", "Al", "Al", "Al", "Al", "Al", "As", "As", "As", "As", "As", "Al", "Al", "Al", "Al", "Al", "As", "As", "As", "As", "As", "Al", "Al", "Al", "Al", "Pt", "Pt", "Pt", "Pt", "Pt", "Ga", "Ga", "Ga", "Ga", "Ga", "Ga", "Ga", "Ga", "Ga", "Ga", "Pt", "Pt", "Pt", "Pt", "Pt", "Ga", "Ga", "Ga", "Ga", "Ga", "Ga", "Ga", "Ga", "Ga", "Ga", "Pt", "Pt", "Pt", "Pt", "Pt", "Ga", "Ga", "Ga", "Ga", "Ga", "Ga", "Ga", "Ga", "Ga", "Ga"], "cartesian_positions_angstrom": [[-3.92, 5.851, -13.757], [-3.196, 11.514, -13.837], [-0.676, 8.305, -13.87], [1.489, 4.939, -13.734], [-1.125, 2.884, -13.717], [-5.55, 4.642, -12.194], [-2.847, 1.412, -12.571], [-4.773, 10.204, -12.237], [-5.204, 7.421, -12.208], [-2.039, 9.816, -12.35], [-2.267, 7.092, -12.243], [-2.498, 4.403, -12.142], [0.422, 6.694, -12.175], [-0.078, 1.162, -12.053], [0.169, 3.926, -11.705], [-4.183, 2.87, -11.124], [2.166, 7.937, -10.838], [-3.556, 8.596, -10.696], [-6.48, 6.21, -10.405], [-1.121, 5.739, -10.354], [1.22, 6.041, -9.52], [-2.385, 2.042, -9.652], [-1.845, 10.069, -9.577], [-1.957, 7.733, -8.686], [-6.052, 4.281, -8.629], [-6.026, 7.946, -8.595], [-1.896, 4.11, -8.523], [2.002, 8.052, -8.24], [-4.014, 4.136, -7.202], [-3.976, 7.965, -7.198], [0.044, 3.969, -7.065], [-7.91, 4.019, -7.04], [-0.108, 8.06, -7.027], [-0.023, 10.125, -5.714], [-4.013, 6.042, -5.669], [-3.987, 9.978, -5.722], [0.01, 1.996, -5.629], [-0.007, 6.014, -5.662], [2.007, 6.021, -4.257], [-2.007, 2.007, -4.257], [-2.007, 6.021, -4.257], [-2.007, 10.034, -4.257], [-6.021, 6.021, -4.257], [2.007, 8.028, -2.838], [-2.007, 4.014, -2.838], [-2.007, 8.028, -2.838], [-6.021, 4.014, -2.838], [2.007, 4.014, -2.838], [-4.014, 8.028, -1.419], [4.014, 8.028, -1.419], [0.0, 4.014, -1.419], [0.0, 8.028, -1.419], [-4.014, 4.014, -1.419], [-4.014, 10.034, 0.0], [0.0, 2.007, 0.0], [0.0, 6.021, 0.0], [-4.014, 2.007, 0.0], [-4.014, 6.021, 0.0], [-2.007, 6.021, 1.419], [-2.007, 10.034, 1.419], [-6.021, 6.021, 1.419], [2.007, 6.021, 1.419], [-2.007, 2.007, 1.419], [-2.007, 8.028, 2.838], [-6.021, 4.014, 2.838], [2.007, 4.014, 2.838], [2.007, 8.028, 2.838], [-2.007, 4.014, 2.838], [0.0, 4.014, 4.257], [0.0, 8.028, 4.257], [-4.014, 4.014, 4.257], [-4.014, 8.028, 4.257], [0.0, 0.0, 4.257], [-0.016, 6.004, 5.686], [-4.045, 2.012, 5.674], [-4.02, 6.017, 5.693], [-4.02, 10.036, 5.659], [0.032, 2.013, 5.704], [2.01, 5.91, 7.07], [-2.019, 2.062, 7.053], [-2.015, 6.023, 7.133], [-2.049, 9.967, 7.109], [-5.988, 6.057, 7.18], [1.904, 8.014, 8.319], [-2.159, 3.997, 8.547], [-2.177, 8.003, 8.59], [-5.884, 8.055, 8.674], [-6.031, 3.922, 8.603], [-0.036, 3.666, 9.745], [-0.134, 0.322, 9.761], [-0.134, 8.674, 9.669], [-4.734, 5.477, 10.334], [-3.922, 7.865, 10.504], [-4.575, 2.927, 10.718], [-1.927, 5.148, 10.845], [1.751, 7.607, 10.922], [0.792, 1.94, 11.333], [-2.317, 9.486, 11.912], [-4.986, 9.788, 12.01], [-0.057, 6.463, 12.242], [0.464, 9.262, 12.366], [-0.468, 3.768, 12.471], [-0.747, 0.478, 12.694], [-2.773, 6.79, 12.516], [-5.431, 7.217, 12.509], [-3.206, 3.934, 12.635], [-5.882, 4.246, 12.608], [1.331, 4.92, 13.84], [-3.392, 10.79, 13.924], [-1.253, 8.195, 13.931], [-1.88, 2.292, 14.018], [-4.346, 5.585, 14.21], [-0.245, 3.571, 15.512], [-2.714, 6.852, 15.64], [2.854, 5.984, 15.593], [0.473, 9.194, 15.6], [-5.96, 4.272, 15.648], [0.039, 6.468, 15.373], [-2.275, 9.556, 15.814], [-0.688, 0.652, 15.612], [-3.062, 3.932, 15.673], [-5.59, 7.27, 15.605], [1.589, 7.54, 17.214], [-4.645, 2.756, 17.315], [0.878, 1.941, 17.214], [-1.371, 5.189, 17.1], [-4.024, 8.432, 17.241], [0.048, 6.343, 18.884], [-2.334, 9.577, 18.827], [-0.779, 0.755, 18.776], [-3.045, 4.072, 18.789], [-5.532, 7.161, 18.875], [0.379, 9.08, 18.942], [-5.828, 4.429, 18.85], [-0.329, 3.551, 18.821], [-2.676, 6.8, 18.588], [2.844, 5.983, 18.846]]}}], "notes_on_the_results": {"notes": ["in cell 1 the two interfaces together are rich in the semiconductor's anions, as the search could choose among a face's endings and add atoms; a real contact with fewer to draw on could have another barrier", "the search could add or remove atoms at the chemical potentials given, as if from a reservoir, and the interface energy includes what that gained; had the two crystals been their only source, with pure elements left over, the same cells would give 1.56 J/m², or less if those elements reacted in turn"]}, "run_times": ["structure search with the learned potential PET-MAD, 5 runs (113 to 178 atoms): 646 to 1,096 s each on 16 vCPUs (AMD EPYC).", "r²SCAN relaxation in our DFT code, 4 runs (113 to 178 atoms): 215 to 302 s each on 16 vCPUs (AMD EPYC).", "r²SCAN single point in our DFT code (113 atoms): 341 s on 16 vCPUs (AMD EPYC).", "r²SCAN single point in our DFT code, 2 runs (174 to 178 atoms): 113 to 204 s each on 60 vCPUs (Intel Xeon).", "r²SCAN single point in our DFT code (137 atoms): 262 s on 16 vCPUs (AMD EPYC)."]}